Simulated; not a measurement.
{"film": "amorphous In–Al–Zn oxide (In:Al:Zn = 3:1:2)", "defect": "an oxygen vacancy", "series": "Oxygen vacancies in amorphous In–Al–Zn oxide (In:Al:Zn = 3:1:2), from site to site", "method": "Plane-wave PAW DFT in our DFT code, at the one k-point (¼, ¼, ¼) and at the film's own fixed lattice. r²SCAN found the structures, with the middle of a smooth cutoff at 330 eV in the searches and then at 540 eV. HSE06, DD-PBE0 and HISS are single points at those structures, at 510 eV. DD-PBE0 has 1/ε∞ = 0.274 of exact exchange, by the film's calculated ε∞, and HISS is a double range-separated hybrid. An even number of electrons was relaxed without spin, and then tested for a lower magnetic state in r²SCAN, but in the hybrids only at saddles with a narrow gap. \"HSE06, relaxed\" is no single point, but has each structure converged again in HSE06. At each charge DFT relaxed starting structures about the site, and for a full shell that stayed there a learned potential proposed more. The lowest form at the site was taken, which needn't be the lowest in the cell. Where hops were searched, it then settled, step by step, into any lower minimum that it reaches with its electrons kept, either over less than 0.2 eV or, if that minimum is no hop away, by a way no higher than its lowest hop. Values are for the settled form unless they say otherwise. A vacancy lies at that O site of the perfect film which is left over when all O are matched to those by the least movement, so it can move while trapped electrons stay on some of the same metals. An ionised one often settles at another site, and its main level then includes that move. Annealing, which wasn't done, would let an ionised one find lower sites and the glass close up further about it, and so raise its levels. Where no other start held two electrons, some moved metals or an O by 1 to 3 Å to make room for them, and how fast such a form arises is unknown. A formation energy has the Fermi level at the conduction edge, counts O from ½O₂ and H from ½H₂ at rest, and has Kumagai and Oba's correction for a charge's images. A level (q/q′) is the Fermi level at which those charges tie. Levels are counted from the same method's conduction edge in the perfect cell, with its atoms at rest, so a negative one is in the gap and a positive one in the band. That edge is at Γ, from a 2×2×2 mesh. Electrons that spread over more than a quarter of the atoms are the band's, and give no value. Atoms' shares and charges, lengths and harmonic wavenumbers are r²SCAN's. A free energy adds the ideal gas and three modes for each atom that comes or goes, and no other change in the film's vibrations or edges. To see whether the glass itself had relaxed, each full shell's form was undone, with any missing O put back in the best of up to 25 holes. A form one hop away wasn't, and may include such a gain. It's the end of one of the lowest few hops, and others may end lower. A metal counts as bonded to O and to H within 2.65 and 2.45 Å for In, 2.35 and 2.2 Å for Al and 2.5 and 2.25 Å for Zn. A bond to O is broken or made if it passes that by 0.15 Å on both sides. Coordinates are in Å from the O, the vacant site, the H or the middle of two H.", "film's_making": "The film is modelled by 6 cubic and periodic cells of 154 atoms, with no surface and no hydrogen of their own. They're fully oxidised (In at +3, Al at +3, Zn at +2), so no cation dopes them, and they have no carriers. A learned potential cooled each from a melt, at 30 K/ps from 1,900 to 700 K, at no pressure. Its cations began mixed at random, and cells so small can't show whether they would separate. r²SCAN relaxed the cells to zero pressure, though a cube keeps a shear stress, mostly of 1 to 2 GPa, and aged them: it put a vacancy (neutral, and +2) or a proton at each O, or a hydride beside each metal atom, relaxed, undid that and relaxed again, and kept forms that were over 0.04 eV lower with no O–O or metal–metal bond. A wider search can still find lower ones. A sputtered or ALD film isn't made so, and its structure may differ.", "known_errors": "A random sample of defects was repeated, across some tens of amorphous oxides of In or Sn with various other cations. At the same structures, 34 r²SCAN levels differed in VASP by 0.03 eV, and 70 formation energies by 0.05 (root mean squares; 2 and 4% of the gap). From each method's conduction edge, 136 levels lay on average 0.53 eV higher in r²SCAN than in the RPA with G₀W₀'s edge, and 0.38 higher in HSE06 (20 and 14% of G₀W₀'s gap). DD-PBE0's and HISS's differed from the RPA's by 2 and 4% of it (root mean squares), though their gaps are 19 and 23% wider. None of those was a one-electron level, or that of a hydroxyl's own search. The following tests are of the same methods in amorphous In–Ga–Zn oxides, and not in this film. At 34 sites r²SCAN's search was repeated with twice the effort and another seed. Of their 60 forms, 49 kept their energy within 0.05 eV. Seven came out lower, by up to 0.4 eV (about 30% of r²SCAN's gap), and four higher, by up to 0.75. Forms in five compositions were relaxed again in cells eight times as large, in r²SCAN at the lower cutoff and with no new search. Some bare vacancies then gave their electrons to the band, and fell by 0.4 to 1.5 eV (30% of r²SCAN's gap or more), so the small cell can hold forms that a film wouldn't. They were all three neutral ones whose filled level lay within 0.3 eV of the conduction edge, three of 13 from there to 0.7, and seven of nine at +1 within 0.6, but none of 13 deeper forms. With electrons kept at the defect, 39 levels moved by 0.05 eV (root mean square; 4% of that gap), and 81 formation energies by 0.06, but 20 others, in which more than five atoms move over 0.5 Å, by 0.18 (15%). Where the ionised vacancy barely stays at its site, how far it settles depends on the search. ", "lab_check": "Nothing that this method gives for defects in this film has been checked against measurements. Against six measured amorphous oxides with Sn or Mg, HSE06's gaps were on average 31% too narrow, and HISS's and DD-PBE0's 12 and 15% off (root mean squares). What follows is of the same method in oxides of In, Ga and Zn alone. We found no measured thermodynamic level or formation energy of this defect in an amorphous film, so those and their trends with composition are unchecked. In crystalline ZnO, each method makes the vacancy deep, with no stable +1 charge, as is observed. Its filled level's depth there was 32% (1.0 eV) less than its absorption peak's energy in HSE06, which misses our bar of 0.8 eV, and 9 to 11% less in DD-PBE0 and HISS. With no bar set, 53 neutral vacancies' filled levels in amorphous InGaZnO₄ were compared with the mean optical depths of states in two sorts of transistor, which were put down to vacancies only by comparison with DFT. On average HSE06's were 17 and 31% too shallow, DD-PBE0's 36 and 13% too deep, and HISS's within 15%. HSE06's gap of amorphous InGaZnO₄ is 21% under measured ones, and DD-PBE0's and HISS's are 8 to 9% over.", "cell": {"atoms": "In33 Al11 Zn22 O88", "side_Å": 12.41, "film's_density_g/cm³": 5.88}, "site": "cell 6, site 139 (InAlZn2), an O that was chosen at random, apart from its cell's others", "that_O_in_the_perfect_film": {"its_metals_(and_how_many_O_each_has)": "Al at 1.81 Å (4 O), Zn at 2.03 Å (4 O), Zn at 2.04 Å (4 O), In at 2.36 Å (6 O)", "Bader_charge_e": -1.44, "electron's_potential_energy_over_the_mean_at_O_eV": -0.12, "atoms_within_3.5_Å_xyz": "O 0.00 0.00 0.00; Al 0.46 -0.41 1.70; Zn 0.08 -1.58 -1.27; Zn 1.37 1.48 -0.27; In -2.34 0.13 0.28; O -1.05 0.11 2.51; O 0.55 -2.14 1.61; O -1.82 2.14 -0.42; O 1.79 0.62 2.18; O -1.52 -2.46 -0.73; O -0.81 -0.51 -2.86; O 0.85 1.94 -2.15; In -1.13 1.57 -2.53; O 3.27 1.05 -0.30"}, "cell's_gap_eV": {"r²SCAN": 1.39, "HSE06": 2.46, "DD-PBE0": 3.39, "HISS": 3.39, "HSE06, relaxed": 2.51}, "calculated_static_permittivity_in_the_correction": 13.8, "charges": [{"charge": "+2", "starting_structures": "28, of which 4 went to another place or bonding", "has_settled_at_another_O_site": {"its_metals_(and_how_many_O_each_has)": "Zn at 1.98 Å (4 O), In at 2.19 Å (6 O), In at 2.28 Å (5 O), In at 2.54 Å (6 O)", "Bader_charge_e": -1.28, "electron's_potential_energy_over_the_mean_at_O_eV": 0.12}, "from_the_chosen_site_Å": 2.84, "film's_change": {"furthest_move": "O by 2.62 Å", "move_over_0.5_Å": "2 O and 2 In", "bonds_broken": "3 In–O and 2 Zn–O", "bonds_made": "4 In–O, 1 Al–O and 3 Zn–O"}, "atoms_within_3.5_Å_xyz": "Zn 0.89 1.67 1.44; O -1.15 2.04 0.94; O -0.64 0.84 -2.33; In 0.44 -0.90 -2.40; In -0.53 -2.47 0.61; O 1.69 -1.94 0.46; O -1.33 -1.91 -1.24; In -1.80 1.90 -1.06; O -1.87 -1.34 1.80; O 2.41 -0.25 -1.83; Zn 3.11 -0.55 -0.04; O 2.87 1.15 1.13; In -2.81 0.69 1.84", "formation_energy_eV": {"r²SCAN": 2.39, "HSE06": 2.53, "DD-PBE0": 3.35, "HISS": 3.64, "HSE06, relaxed": 2.57}, "of_which_the_images'_correction_in_r²SCAN_eV": 0.35, "formation_energy_at_the_chosen_site,_before_it_settles_eV": {"r²SCAN": 2.71, "HSE06": 2.81, "DD-PBE0": 3.63, "HISS": 3.85, "HSE06, relaxed": 2.88}}, {"charge": "+1", "starting_structures": "5, of which 5 gave electrons to the conduction band", "no_form": "r²SCAN found none here, and the hybrids weren't tried."}, {"charge": "0", "starting_structures": "39, of which 19 gave electrons to the conduction band", "trapped_electrons": {"of_the_highest_filled_level": "Zn with 2 O has 26% (and gains 0.64 e), Zn with 3 O has 22% (and gains 0.51 e)", "closest_of_those_metals": "Zn–Zn at 2.39 Å, against 3.47 in the perfect film"}, "film's_change": {"furthest_move": "Zn by 1.09 Å", "move_over_0.5_Å": "2 Zn, 1 O and 1 Al", "bonds_broken": "3 Zn–O", "bonds_made": "3 In–O, 1 Al–O and 1 Zn–O"}, "atoms_within_3.5_Å_xyz": "Zn 1.51 0.57 -0.86; Zn 0.42 -1.56 -0.92; O -1.38 1.42 -0.32; In -2.48 -0.30 0.17; O 0.63 -2.06 1.37; Al 0.80 -0.68 2.41; O -1.44 -2.21 -0.63; Zn -0.47 2.55 0.86; O -0.82 -0.05 2.70; O 1.96 0.61 2.15; O 0.87 1.98 -2.16; In -1.12 1.54 -2.49; O -1.04 -0.43 -3.10", "trapped_electrons'_Kohn–Sham_level_eV": {"r²SCAN": -0.36, "HSE06": -0.83, "DD-PBE0": -1.64, "HISS": -1.29, "HSE06, relaxed": -0.89}, "formation_energy_eV": {"r²SCAN": 4.12, "HSE06": 3.89, "DD-PBE0": 3.94, "HISS": 4.24, "HSE06, relaxed": 3.88}}], "level_(+2/0)_from_the_conduction_edge_eV": {"r²SCAN": 0.87, "HSE06": 0.68, "DD-PBE0": 0.29, "HISS": 0.3, "HSE06, relaxed": 0.66}, "stable_charge_at_the_conduction_edge,_before_any_hop": {"r²SCAN": "+2", "HSE06": "+2", "DD-PBE0": "+2", "HISS": "+2", "HSE06, relaxed": "+2"}, "those_methods_agree_on_it": true, "levels_with_every_charge_at_the_chosen_site_eV": {"(+2/0)": {"r²SCAN": 0.7, "HSE06": 0.54, "DD-PBE0": 0.16, "HISS": 0.19, "HSE06, relaxed": 0.5}}, "notes": ["At charge +2, the film doesn't go back once the defect is undone, but in r²SCAN stays 0.06 eV over where it began.", "At charge 0, r²SCAN's search found a way under 0.2 eV high on which it gives electrons to the conduction band."], "note_on_the_runs": "A run of rough relaxations has up to four, with the time of all and the steps of the longest.", "run_times": ["rough r²SCAN relaxations of a search, in our DFT code, 38 runs (153 to 154 atoms): 79 to 2,260 s each on 4 vCPUs (AMD EPYC, Intel Xeon).", "relaxations with a learned potential, and not DFT, 2 runs (153 atoms): 6 to 7 s each on one shared H100.", "r²SCAN relaxation and single point, in our DFT code, 5 runs (153 to 154 atoms): 311 to 589 s each on 8 vCPUs (Intel Xeon).", "single points in HSE06, DD-PBE0, HISS, with the search for lower states, in our DFT code, 3 runs (153 to 154 atoms): 37 to 49 s each on one H100.", "HSE06 relaxation and single point, in our DFT code, 3 runs (153 to 154 atoms): 23 to 34 s each on one H100.", "single points in HSE06, DD-PBE0, HISS, with the search for lower states, in our DFT code (153 atoms): 717 s on 16 vCPUs (Intel Xeon).", "HSE06 relaxation and single point, in our DFT code (153 atoms): 474 s on 16 vCPUs (Intel Xeon).", "the molecule O₂ in each method, in our DFT code (2 atoms): 195 s on 8 vCPUs (AMD EPYC).", "r²SCAN force constants by finite differences, in our DFT code (154 atoms): 346 s on 8 vCPUs (Intel Xeon).", "single points in r²SCAN, HSE06, DD-PBE0, HISS, with the search for lower states, in our DFT code (154 atoms): 101 s on one H100.", "single points in HSE06, with the search for lower states, in our DFT code (154 atoms): 36 s on one H100."]}